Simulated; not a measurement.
{"formula": "Na3Ag2Cl6", "space_group": "R-3m", "property": "magnetic ground state among collinear orders", "method": {"name": "r²SCAN+rVV10", "program": "dft", "known_error": "On oxides and halides that come out as metals without a U in our tests, it told rightly whether a magnet has a net moment or is an antiferromagnet in 25 of 44, and gave moments to 32 of 38 that have no magnetic order. Its competing phases and elements may have used any of our builds. Put on one zero, their energies agreed within 0.13 meV per atom in nine of ten, but about one magnetic run in fifty ended in another state."}, "notes": ["The moments are spins alone, and a site's is that within a sphere whose radius is about 0.4 of its atom's shortest bond.", "A label such as Cl1 counts that element's sites, in the structure's order.", "Without a U, r²SCAN+rVV10 can turn an insulating oxide or halide with moments into a metal.", "r²SCAN+rVV10 can give a metal moments that are too large, or that the real one lacks, and can choose the wrong order."], "caution": "Some of these results are doubtful; see the notes after them.", "values": {"magnetic_order": "ferromagnetic", "kind_of_order_is_decided_in_this_method": false, "net_moment_μB_per_formula_unit": 1.0, "magnetisation_T": 0.048, "site_moments_μB": {"Ag": 0.21, "Cl1": 0.05, "Cl2": 0.21}, "spin_polarisation_at_fermi_level_percent": -93, "list_of_orders": [{"order": "parallel spins", "energy_meV_per_magnetic_atom": 0}, {"order": "spins opposed in none of the Ag–Ag pairs at 4.94 Å and all at 13.27 Å", "energy_meV_per_magnetic_atom": 0.0}, {"order": "spins opposed in all of the Ag–Ag pairs at 4.94 Å and none at 13.27 Å", "energy_meV_per_magnetic_atom": 4.3}, {"order": "spins opposed in all of the Ag–Ag pairs at 4.94 Å and all at 13.27 Å", "energy_meV_per_magnetic_atom": 7.0}]}, "structure": {"cell": {"a": 3.928, "c": 54.03}, "sites": [["Na", "3a", 0, 0, 0], ["Na", "6c", 0, 0, 0.2738], ["Ag", "6c", 0, 0, 0.4543], ["Cl", "6c", 0, 0, 0.0891], ["Cl", "6c", 0, 0, 0.1909], ["Cl", "6c", 0, 0, 0.3631]], "relaxed_in": "r²SCAN+rVV10", "starting_structure": "a calculated one from the Alexandria database"}, "ground_state": {"method": "r²SCAN+rVV10", "program": "dft", "energy_above_hull_meV_per_atom": 46}, "notes_on_the_results": {"notes": ["By their coarse meshes of k-points, the list's energies can be several meV off.", "The polarisation is averaged over about 0.1 eV, and is negative since it favours the minority spin.", "The magnetic order is undecided, since the lowest states are too close to rank with confidence. One of them has opposed spins and no net moment, and the values are for another.", "This is the lowest state found from 14 collinear starts. The list's distances and energies, per Ag, are from rougher runs with fewer k-points, on the structure relaxed from parallel spins. With the full k-points, and relaxed only where that promised a gain, the best other state lies within 0.1 meV per Ag of it. The list leaves out the state without moments, which lies at +17.2.", "The Ag ions lie on a symmetry axis and, by a rough count from the net moment, may have their d level partly filled. Uniform strains that split it led to no clearly lower state, but no run started from a Jahn–Teller distortion that alternates from ion to ion. So r²SCAN+rVV10 could have missed a gap that needs such a distortion, or an order of the orbitals or charges.", "The majority spin has a gap of 3.78 eV, with the Fermi level within 0.05 eV of its lower edge."]}}